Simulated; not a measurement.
{"formula": "Nd2O2(CO3)", "space_group": "Cmcm", "property": "refractive index and optical absorption", "method": {"name": "r²SCAN by independent particles, moved to HSE06's gap, without excitons, local fields, phonons or spin–orbit coupling", "program": "our DFT code", "known_error": "We have no test with 4f electrons held in the core, and in our tests on 54 other crystals with direct gaps over 1.2 eV, it missed the refractive index measured below the gap by 3% on average."}, "notes": ["The 4f electrons of Nd are held in the core, so every transition from or to them is missing, and the real crystal can absorb light below these onsets.", "Coordinates of k are in the reciprocal axes of the conventional cell.", "The remaining notes are on the crystal's structure and ground state.", "Nd is calculated as trivalent, with its 4f electrons held in the core, so their moment and levels are left out. Its PAW file is pslibrary's, regenerated with an added f projector that was set by agreement with VASP.", "The gap in r²SCAN is usually too narrow, but the 4f levels that are left out, above all Pr's and Tb's, can really lie inside a wide gap, and make the real one narrower still."], "structure": {"cell": {"a": 3.928, "b": 7.062, "c": 15.689}, "sites": [["Nd", "8f", 0, 0.1646, 0.095], ["C", "4c", 0, 0.428, 0.25], ["O", "4c", 0, 0.2479, 0.25], ["O", "8f", 0, 0.1644, 0.5579], ["O", "8f", 0, 0.4854, 0.6776]], "relaxed_in": "r²SCAN", "starting_structure": "a calculated one from the Materials Project"}, "values": {"refractive_index_at_long_wavelengths": 1.86, "electronic_permittivity": 3.45, "refractive_index_at_589_nm": 1.88, "refractive_index_at_589_nm_by_polarisation": {"along a": 1.83, "along b": 1.92, "along c": 1.9}, "birefringence_at_long_wavelengths": 0.087, "birefringence_at_589_nm": 0.092, "abbe_number": 48, "onset_of_direct_absorption_at_1_per_μm_eV": 5.98, "onset_above_band_gap_eV": 0.44, "onset_of_direct_absorption_at_10_per_μm_eV": 6.77, "direct_absorption_at_589_nm_per_μm": 0, "efficiency_of_an_ideal_solar_cell_0.5_μm_thick_by_direct_absorption_percent": 0.0}, "ground_state": {"method": "r²SCAN", "program": "our DFT code", "energy_above_hull_meV_per_atom": 0, "magnetic_order_without_4f_moments": "none"}, "notes_on_the_results": {"notes": ["Every transition is moved up by 1.12 eV, which makes the least direct gap 5.54 eV, as in HSE06. That is also its band gap.", "The transition across r²SCAN's least direct gap, at a point near k = (0.3, 1, 0), is forbidden or nearly so: its Kane energy 2|p|²/m is under 0.01 eV. The first transition at that point whose mean Kane energy is 1 eV or more lies 1.29 eV higher.", "Direct absorption that is under 1 per μm, but can still matter in a thick piece, begins at the least direct gap of 5.54 eV.", "Some polarisation reaches 1 per μm at 5.91 eV, and at 6.47 eV all of them do, a spread of 0.56 eV. By axis, it is first reached at 6.36 eV along a, 6.47 eV along b and 5.91 eV along c.", "Up to 13 eV, the mean ε₂, smoothed by 0.1 eV, has peaks of 5.4 at 8.3 eV, 5.9 at 9.6 eV and 5.0 at 10.8 eV.", "The onsets share the error of HSE06's gap. In our tests on crystals other than halides to which it gave 4 to 6 eV, HSE06 missed 14 measured band gaps by 0.4 eV on average, nearly always too narrow, and 28 edges of absorption by as much, either way."]}, "run_times": {"this_property": ["Our DFT code, HSE06 single point with band energies (16 atoms, 30 k-points, bands at 6 k-points): 97 s on 16 vCPUs (AMD EPYC).", "Our DFT code, r²SCAN single point with independent-particle optics, 2 runs (16 atoms, 96 k-points): 25 s (1 k-point for the optics, 48 empty bands) and 4.6 min (68 empty bands, k·p interpolation between the k-points) on 4 vCPUs (Intel Xeon).", "Together these used 46 vCPU-minutes."]}}